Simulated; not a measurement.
{"formula": "Cs2SO4", "space_group": "Pnma", "property": "lattice thermal conductivity", "of": {"temperature_K": 600}, "method": {"name": "the phonons' Boltzmann equation with three-phonon, four-phonon and isotope scattering, and wave-like tunnelling between branches, on forces from r²SCAN", "program": "The DFT code, phono3py 4.13 and FourPhonon 1.3, with our own scripts for the force constants", "known_error": "In our tests near 300 K, some in PBEsol, crystals that were too anharmonic for this method or had imaginary modes came out at 0.3 to 4 times the measured value."}, "notes": ["An element's sites are numbered in the order in which the structure lists them.", "Wavevectors q are in the reciprocal axes of the conventional cell.", "The remaining notes are on the crystal's structure and ground state.", "The gap in r²SCAN is typically 20 to 30% too narrow, by our tests."], "caution": "Some of these results are doubtful; see the notes after them.", "values": {"conductivity_W_per_m_K": null}, "structure": {"cell": {"a": 8.279, "b": 6.259, "c": 10.962}, "sites": [["Cs", "4c", 0.0121, 0.25, 0.1982], ["Cs", "4c", 0.3264, 0.25, 0.9086], ["S", "4c", 0.2587, 0.25, 0.5828], ["O", "4c", 0.2026, 0.25, 0.4536], ["O", "4c", 0.4376, 0.25, 0.5881], ["O", "8d", 0.1949, 0.056, 0.6448]], "relaxed_in": "r²SCAN", "starting_structure": "a measured one from the Crystallography Open Database"}, "ground_state": {"method": "r²SCAN", "program": "dft", "energy_above_hull_meV_per_atom": 0, "magnetic_order": "none"}, "notes_on_the_results": {"notes": ["The conductivity isn't settled, since the calculation gives its phonons a mean width of 35.4% of their frequencies, counting none as over 100%, which is too wide for the method, whose limit is 8%. That width may be the method's error, since the crystal has stiff bonds, with phonons up to 1149 cm⁻¹, and where such bonds swing, as in a molecular ion, this method can overstate four-phonon scattering. Without four-phonon scattering, whose calculated rates are unsure once they are so high, the mean width would be 6.5%. The fitted force constants give no imaginary phonon.", "The solution itself came to 0.72 W/(m K), as a mean over directions. That and the figures below may be far off, and count as no values. In our tests, crystals that were too anharmonic mostly came out at 0.4 to 0.9 times their measured conductivities, but CuI at 4 times. The force constants were fitted to the forces in 50 randomly displaced supercells, with Born charges found by perturbation theory with r²SCAN.", "By direction, the solution came to 0.71 W/(m K) along a, 0.74 along b and 0.70 along c.", "The heat capacity is 1.82 MJ/(m³ K). In displacements as large as classical thermal motion's, the cubic forces are 22% of the harmonic ones. The strongest bonds set that figure, which says little of a loosely held atom. Over all the modes, most of which carry little heat, the phonons' widths are on average 35.4% of their frequencies, and would be 6.5% without four-phonon scattering. Four-phonon collisions make 28% of the scattering of those that carry the heat.", "Half of the heat is carried by phonons below 28 cm⁻¹, and nine tenths below 67, in a spectrum that reaches 1149 and whose widest gap runs from 609 to 964. Half is carried by free paths of over 5.1 nm, in modes that hold 0.52% of the heat capacity. Half is carried by phonons that are faster than 1.6 km/s, and half by those that live longer than 2.7 ps. These medians follow whichever modes still carry the heat, so more scattering can raise them.", "By frequency, 28% of the heat is carried below 20 cm⁻¹, and from there, in steps of 10 cm⁻¹, the shares are 25, 25, 7, 3, 3 and 4%, with 5% above 80. By branch, counted from the lowest at each wavevector, the first 6 carry 23, 26, 25, 5, 4 and 1%, and the other 78 together 16%.", "These are the 8 modes with the largest shares of the heat on this mesh of 175 wavevectors, each with its number of equivalent wavevectors, its frequency, speed and lifetime, and their joint share: branch 3 at q = (0, 0, 1/5), ×2, 20 cm⁻¹, 3.1 km/s, 7.3 ps, 5.2%; branch 3 at q = (1/5, 1/7, 0), ×4, 35 cm⁻¹, 2.9 km/s, 2.7 ps, 3.8%; branch 3 at q = (1/5, 0, 0), ×2, 23 cm⁻¹, 2.8 km/s, 4.6 ps, 3.7%; branch 3 at q = (1/5, 0, 1/5), ×4, 31 cm⁻¹, 2.8 km/s, 2.9 ps, 3.6%; branch 3 at q = (0, 1/7, 0), ×2, 25 cm⁻¹, 3.1 km/s, 3.7 ps, 3.6%; branch 3 at q = (0, 1/7, 1/5), ×4, 32 cm⁻¹, 3.0 km/s, 2.3 ps, 3.1%; branch 2 at q = (1/5, 1/7, 1/5), ×8, 22 cm⁻¹, 1.6 km/s, 3.4 ps, 2.6%; branch 2 at q = (0, 0, 1/5), ×2, 11 cm⁻¹, 1.8 km/s, 11 ps, 2.4%. The modes nearest Γ also stand for the longer waves that the mesh misses, so their shares, and those of the lowest frequencies, depend on the mesh. The four-phonon rates are sampled at random, so the lifetime and share of a mode that is scattered mostly that way can be far off.", "It would be 19% higher without four-phonon scattering, the same with one isotope of each element, and the same by relaxation times. Tunnelling between modes gives 77% of it, or 0.55 W/(m K), which is left out of the shares of the heat above. Our own correction for the longest sound waves, which phono3py's mesh samples poorly, gives 4% of the conductivity. In grains of 100 nm, whose walls scatter every phonon, it is 0.71 W/(m K), or 99% as much. That includes 0.55 W/(m K) of tunnelling, which was calculated again with the walls' scattering added to the modes' widths. Of the heat in those grains, tunnelling aside, half is carried below 30 cm⁻¹ and nine tenths below 69, and the lowest three branches carry 73%. With tunnelling, the conductivity within such a grain is 0.70 W/(m K) along a, 0.73 along b and 0.69 along c. Tunnelling isn't calculated again for the mean values without four-phonon scattering and with one isotope of each element, but is held at 0.55 W/(m K).", "By the fitted force constants, the lowest optical mode at Γ is 40 cm⁻¹, with 80% of its kinetic energy on Cs (45% on Cs2 and 36% on Cs1) and 16% on O (11% on O3); and the lowest mode of the waves that double the cell, at q = (0, 0, 1/2), is 26 cm⁻¹, moving the atoms mostly along a, with 77% of its kinetic energy on Cs (43% on Cs2 and 34% on Cs1) and 15% on O. Under 40 cm⁻¹ the fit can be off by tens of cm⁻¹, and can hide a weak instability. A mode can be low because its atoms are heavy, so these shares needn't show which atom is held most loosely.", "At 600 K its phonons are strongly damped. Heat then also shifts their frequencies, which is left out, and can change the value by a third or more. The widths and the four-phonon share may be too high, and the conductivity too low, since the crystal has stiff bonds, with phonons up to 1149 cm⁻¹, and where such bonds swing, as in a molecular ion, this method can overstate four-phonon scattering.", "A separate calculation of its harmonic spectrum, by frozen waves, found no imaginary mode at its own wavevectors.", "The remaining notes are on the crystal's structure and ground state.", "Learned potentials relaxed some other structures of this formula and put them higher, and DFT didn't calculate them, so one may still be lower."]}, "run_times": {"this_property": ["Drawing of randomly displaced supercells: 2 s on 4 vCPUs (AMD EPYC).", "r²SCAN single point, 54 runs: from 7 s (84 atoms, 2 k-points) to 34 s (140 atoms, 4 k-points) on 16 vCPUs (AMD EPYC), summing to 15 min.", "r²SCAN DFPT permittivity and Born charges with their ground state (28 atoms, 24 k-points, further k-points of its own for the field's response): 20 s on 16 vCPUs (AMD EPYC).", "phono3py and FourPhonon, phonon Boltzmann transport with three-phonon scattering and randomly sampled four-phonon processes, after a fit of force constants to given forces (28 atoms, 175 three-phonon q-points): 4.1 min on 16 vCPUs (Intel Xeon).", "Together these used 5.2 vCPU-hours."]}}